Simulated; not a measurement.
{"formula": "PuWC2", "space_group": "Pnma", "property": "magnetic ground state among collinear orders", "method": {"name": "r²SCAN", "program": "dft", "known_error": "On compounds of Ce, Yb and the actinides in our tests, it told rightly whether a magnet has a net moment or is an antiferromagnet in 29 of 41, and gave moments to 30 of 43 that have no magnetic order."}, "notes": ["The moments are spins alone, and a site's is that within a sphere whose radius is about 0.4 of its atom's shortest bond.", "The values with spin–orbit coupling rest on a further run, with no atom moved and the spins started along c. All the others leave it out.", "A partly filled 5f shell has several states in r²SCAN, and a calculation can end in one that is up to 0.1 eV per atom above the lowest, with another gap and another ranking of the magnetic orders. In our tests, r²SCAN's volumes for metals with moments on plutonium ran from 6% too small to 10% too large.", "The moments on plutonium are the spins alone, without the orbital moment, which opposes the spin and is usually as large or larger. The real moments on plutonium, and their order, may be quite different, and in many such metals they vanish.", "The fillings of the 5f orbitals in these states weren't compared, so some of the difference between them may not be a coupling of the spins.", "DFT can miss strong correlation in the 5f bands of plutonium, so the real states at the Fermi level may be quite different.", "r²SCAN can give a metal moments that are too large, or that the real one lacks, and can choose the wrong order."], "caution": "Some of these results are doubtful; see the notes after them.", "structure": {"cell": {"a": 5.735, "b": 3.37, "c": 10.805}, "sites": [["Pu", "4c", 0.0775, 0.25, 0.1392], ["W", "4c", 0.4134, 0.25, 0.8944], ["C", "4c", 0.1661, 0.25, 0.7493], ["C", "4c", 0.2254, 0.25, 0.4833]], "relaxed_in": "r²SCAN", "starting_structure": "a calculated one from the Materials Project"}, "values": {"magnetic_order": "antiferromagnetic", "kind_of_order_is_decided_in_this_method": true, "net_moment_μB_per_formula_unit": 0.0, "site_moments_μB": {"Pu": [3.93, -3.93], "W": [0.05, -0.05]}, "with_spin_orbit": {"sizes_of_spin_moments_μB": {"Pu": 3.64}}, "without_it_on_the_same_k_points": {"sizes_of_spin_moments_μB": {"Pu": 3.93}}, "list_of_orders": [{"order": "the ground state's order (spins opposed in none of the Pu–Pu pairs at 3.35 Å, all at 3.57 Å and all at 3.76 Å)", "energy_meV_per_magnetic_atom": -34}, {"order": "spins opposed in none of the Pu–Pu pairs at 3.35 Å, none at 3.57 Å and half at 3.76 Å", "energy_meV_per_magnetic_atom": -32}, {"order": "spins opposed in none of the Pu–Pu pairs at 3.35 Å, none at 3.57 Å and all at 3.76 Å", "energy_meV_per_magnetic_atom": -29}, {"order": "spins opposed in none of the Pu–Pu pairs at 3.35 Å, all at 3.57 Å and half at 3.76 Å", "energy_meV_per_magnetic_atom": -26}, {"order": "parallel spins", "energy_meV_per_magnetic_atom": 0}, {"order": "spins opposed in all of the Pu–Pu pairs at 3.35 Å, half at 3.57 Å and none at 3.76 Å", "energy_meV_per_magnetic_atom": 2.6}]}, "ground_state": {"method": "r²SCAN", "program": "dft", "energy_above_hull_meV_per_atom": 0}, "notes_on_the_results": {"notes": ["By their coarse meshes of k-points, the list's energies can be several meV off.", "Spins are parallel out to 3.37 Å, and opposed in all of the Pu–Pu pairs at 3.56 Å and in all at 3.74 Å. The spins form alternating (001) layers, 2.4 to 3.0 Å apart.", "This is the lowest state found from ten collinear starts. The list's distances and energies, per Pu, are from rougher runs with fewer k-points, on the structure relaxed from parallel spins. With the two compared states relaxed and with the full k-points, this state lies 49 meV per Pu below parallel spins. The list leaves out further states, from −21 up.", "Spin–orbit coupling takes the ground state's density of states at the Fermi level from 0.20 to 0.32 per eV per atom."]}}